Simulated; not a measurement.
{"formula": "Li5CrBr2Cl6", "space_group": "Cmmm", "property": "orbital make-up of the electronic states", "method": {"name": "r²SCAN+U (U = 1 eV on Cr), with Löwdin's projections of the states", "program": "our DFT code", "known_error": "In our tests on eleven compounds of Cr to Ni, VASP's U, which acts on other orbitals than our DFT code's, gave the d states 1 to 9 points more of the valence edge, in one made the lowest empty state another band's, and moved the d states' centre up by up to 0.4 eV and the anion's p down by up to 0.6 in the five where those were compared, while another choice of orbitals often changes a share by 10 to 60% of itself."}, "notes": ["Our DFT code projects the states on free atoms' orbitals, made orthogonal by Löwdin's method, and our own script averages over energy, so counts and shares are approximate.", "A shell's centre is the mean energy of the middle 80% of its filled states, over all its element's atoms, and its marks are the means around their 10% and 90% points. Its count includes its share of the bonds, so a formally empty shell has one too.", "Energies are from the valence-band top, and states are counted down to −17 eV. A shell may have gaps between its marks, so its centre is a mean and needn't be a level. Weight in a distant band can pull a mark far out, and the centre too.", "The U lowers the filled states of the shell that it acts on and raises the empty ones, so these figures depend on its size.", "The shares of the highest filled and the lowest empty state are means over any states that are degenerate with them. Those within 0.3 eV can differ, since a flatter band nearby can outweigh that state.", "The rest of the states lies in shells that aren't named, such as most elements' outer s, or in no orbital, as between the atoms. Most metals' empty p shells aren't projected on, so their neighbours' counts and shares take in part of that weight.", "These states are calculated without spin–orbit coupling, which would split Br 4p.", "The remaining notes are on the crystal's structure and ground state.", "In our tests on five chlorides and bromides, the gap in r²SCAN with a U was up to 1.5 eV too narrow.", "r²SCAN+U can choose the wrong magnetic order, or give one to a crystal that really has none."], "caution": "The crystal's structure or ground state is in some doubt; see the notes after the results.", "structure": {"cell": {"a": 7.479, "b": 10.196, "c": 7.362}, "sites": [["Li", "2a", 0, 0, 0], ["Li", "8m", 0.25, 0.25, 0.2236], ["Cr", "2d", 0, 0, 0.5], ["Br", "4j", 0, 0.2462, 0.5], ["Cl", "4i", 0, 0.249, 0], ["Cl", "8o", 0.2215, 0, 0.2684]], "relaxed_in": "r²SCAN+U (U = 1 eV on Cr)", "starting_structure": "a calculated one, made by putting other elements into a structure from the Materials Project or the Crystallography Open Database and relaxing it with the learned potential PET-OMat"}, "values": {"filled_shells": {"Cr 3d": {"electrons_per_atom": 4.5, "centre_eV": -2.1, "lower_mark_eV": -4.4, "upper_mark_eV": -0.5}, "Br 4p": {"electrons_per_atom": 5.5, "centre_eV": -1.58, "lower_mark_eV": -3.3, "upper_mark_eV": -0.4}, "Cl 3p": {"electrons_per_atom": 5.6, "centre_eV": -1.91, "lower_mark_eV": -3.3, "upper_mark_eV": -0.7}}, "shares_within_0.3_eV_of_the_valence_band_top_percent": {"Br 4p": 69, "Cl 3p": 18, "Cr 3d": 11, "the rest": 1}, "shares_within_0.3_eV_of_the_conduction_band_bottom_percent": {"Cr 3d": 59, "Cl 3p": 22, "Br 4p": 14, "the rest": 5}, "shares_of_the_highest_filled_state_percent": {"Br 4p": 77, "Cr 3d": 18, "Cl 3p": 3, "the rest": 1}, "shares_of_the_lowest_empty_state_percent": {"Cr 3d": 59, "Br 4p": 24, "Cl 3p": 12, "the rest": 5}, "other_spins_edge_below_the_valence_band_top_eV": 0.17, "other_spins_edge_above_the_conduction_band_bottom_eV": 1.4, "top_and_bottom_have_opposite_spins": false}, "ground_state": {"method": "r²SCAN+U", "program": "our DFT code", "energy_above_hull_meV_per_atom": 12, "magnetic_order": "ferromagnetic", "kind_of_order_is_decided_in_this_method": false}, "notes_on_the_results": {"notes": ["The remaining notes are on the crystal's structure and ground state.", "The magnetic order is undecided, since the lowest states are too close to rank with confidence."]}, "run_times": {"this_property": ["Our DFT code, r²SCAN+U single point with density of states (14 atoms, 4×4×4 k-mesh, 648-point k-mesh for the density of states, spin-polarised): 39 s on 16 vCPUs (Intel Xeon)."]}}